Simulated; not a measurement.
{"subject": "A step of wet etching: the Si–H bond of SiH₂(SiH₃)–H, attacked in water by water, with 3 further water molecules", "context": "The cluster is a free molecule that stands for one site of silicon, with no lattice to hold it. The etchant is met in rinses and every aqueous bath. Clusters and etchants are crossed systematically, so this needn't be a workable etch, and one step's rate isn't a film's etch rate.", "cluster_smiles": "[SiH3][SiH2:1][H:2]", "etchant_smiles": "[OH2:3]", "numbered_atoms": "1 is the centre, 2 leaves it, and 3 or an atom like it attacks. Protons on N, O, S and halogens are free to move, so the names are of the starting forms.", "total_charge": 0, "method": {"search": "A learned potential (OrbMol-v2), with a correction for the solvent that we fitted to DFT, searched at random for the complexes, intermediates and saddles, with protons passing directly or by way of the other molecules. It kept only paths on which the named etchant breaks the named bond, though a water may bind the centre too, and which leave the cluster's other bonds whole. So an attack by another of the molecules, on another bond or on a capping group may be faster. Most of that search ran on a quicker network that we taught to copy the potential, which then refined the lowest. All structures are closed shells, so no path by way of radicals, or of the solid's own electrons and holes, was searched.", "structures_and_vibrations": "B3LYP-D4 in PySCF, in a C-PCM continuum of water with SMD's radii (but at least 2 Å for metals), then converged the lowest candidates, followed each saddle downhill to both its ends by relaxations in short steps, and gave the vibrations, by differences of its forces. Its basis is def2-SVP on H to F, and def2-TZVP on heavier atoms without the main groups' f functions, with diffuse functions on N, chalcogens and halogens. Every structure, vibration and energy here is from DFT or beyond. ", "energies": "Final energies are single points by PySCF, in the def2-TZVPD basis with density fitting, in SMD's continuum of water at 25 °C, with SMD18's radii for Br and I and at least 2 Å for each metal. Elements past Kr have def2's scalar-relativistic core potentials, and there is no other relativity, no spin–orbit coupling and no counterpoise correction. The second continuum is C-PCM, with 1.2 times the van der Waals radii (1.32 Å for H, and at least 2.4 Å for metals) and no surface tensions. The values in a vacuum are on the same structures. There most ions with two or more negative charges don't bind their last electrons, which only the basis holds in. CCSD(T) is a composite estimate of its basis limit in a vacuum, with ωB97M-V's solvation energy added: Hartree–Fock in quadruple zeta, MP2's correlation extrapolated from triple and quadruple zeta (both by PySCF), and Psi4's DLPNO-CCSD(T) less its local MP2 in triple zeta, with its normal cut-offs, but for a tight one on pairs and looser ones on triples. The bases are jun-cc-pV(n+d)Z for H, B to F and Al to Cl, cc-pwCVnZ for the d block, and aug-cc-pwCVnZ less its highest diffuse shell for the heavier p block, with core potentials from Cu on. The d block's outer cores and the heavier p block's d shells are correlated, and other cores are frozen. On 14 small reactions of ours, the local approximation was 0.014 eV (0.6% of their mean size) from canonical CCSD(T) on average, and at most 0.04 eV (3%), and bound every complex a little too weakly. ωB97M-V was repeated in def2-QZVPPD, as a check of the basis. Psi4 repeated ωB97M-V as a second code, with PCMSolver's IEF-PCM on the same spheres, in the median of five tilings. It began from PySCF's orbitals in a small basis, and took from PySCF SMD's surface tensions and any core potentials' integrals.", "charges_and_bond_orders": "Charges, Wiberg's bond orders (both in intrinsic atomic orbitals) and frontier levels are ωB97M-V's in SMD. Atoms are numbered by their lines in that point's own structure, and angles are in degrees.", "free_energies": "A free energy adds to each method's energy the zero-point and thermal terms of a rigid rotor and harmonic oscillator, with Grimme's free-rotor entropy for soft modes, at 1 mol/L. Each state is the lowest arrangement that was found for it, with no symmetry number or entropy of conformers, so values are for one bond. Changes of conformer and of hydrogen bonds, the moves of protons away from an intermediate's centre or within the reactants' and products' complexes, and a metal's uptake of water are all taken to be fast.", "barriers_and_rates": "The barrier is the largest rise in free energy along the path, from the separate reactants, their complex, or any intermediate that is reached before that rise's top. B3LYP-D4, with estimated thermal terms, judges which minima off the path are so reached. But where such a minimum seemed deep enough to raise the barrier, and its way in lay within about 30 kJ/mol of that top, ωB97M-V at 25 °C settles it for all methods. Every method's barrier is along the path that is lowest by ωB97M-V, which needn't be its own lowest. Rates are Eyring's, with no tunnelling or recrossing. The continuum is that of pure water at 25 °C at every temperature, which is a rough stand-in for a hot or concentrated bath, and its own entropy is counted in the energy. Bringing molecules together costs a gas's entropy here, so a barrier from the separate reactants probably grows too fast with temperature, by roughly 15 kJ/mol in 100 K, and these rates give no reliable activation energy."}, "known_errors": "These calculations missed their check against measurements, in every method. On 31 measured rates of molecules in water, ωB97M-V's barriers are 13 kJ/mol (17%) off on average, which is over a hundredfold in rate. It orders 49 of 53 clearly different pairs of molecules' rates rightly, but its differences are about as far off as the measured ones are large. Against 19 etch rates of Si, Ge and their compounds, each taken as one site's barrier, it's 27 kJ/mol (30%) off, and orders only 16 of 21 clear pairs rightly, so it doesn't predict selectivities. Its 22 activation energies are 30 kJ/mol (51%) too low on average. No molecule tested an oxidation, fluoride's attack on Si, or any bond of Si or Ge but Si–O, and nothing tested HfO₂, ZrO₂, a low-k film or any III–V compound but AlN. For Si–Si and Si–H bonds, ωB97M-V's barriers are 4 kJ/mol (5%) off on average against five etch rates of silicon, in baths with no oxidant. In our own tests, three new searches in place of the one, with an earlier and less thorough way of following them up, moved 102 barriers by 4 kJ/mol (6%) on average, 13 of them by over 10, and by at most 26. Converging and vibrating the structures again in a triple-zeta basis on every atom moved 21 smaller cases' barriers by 1.2 kJ/mol (1.4%) on average, and by at most 4. The forces leave out the grid's response. Adding it, on a finer grid, moved 34 structures' free energies by 0.3 kJ/mol on average (0.4% of a typical barrier), and by at most 3.", "separate_reactants": {"about": "The zero of every level is the cluster alone at 1 mol/L, and the etchant together with its waters at 13.8 mol/L, which is pure water's 55.3 shared among such clusters, each in the continuum.", "cluster": {"centre": "Si2", "centre's_charge": 0.39, "centre's_neighbours": [{"atoms": "Si2–H6", "group": "H, which leaves", "length_ang": 1.487, "bond_order": 0.96, "charge": -0.13}, {"atoms": "Si2–Si1", "group": "SiH₃", "length_ang": 2.348, "bond_order": 1.01, "charge": 0.39, "angle_from_the_leaving_atom": 110}, {"atoms": "Si2–H7", "group": "H", "length_ang": 1.487, "bond_order": 0.96, "charge": -0.13, "angle_from_the_leaving_atom": 109}, {"atoms": "Si2–H8", "group": "H", "length_ang": 1.487, "bond_order": 0.96, "charge": -0.13, "angle_from_the_leaving_atom": 109}], "highest_filled_eV": -10.248, "lowest_empty_eV": 1.155}, "etchant_with_its_waters": {"molecules": "4 H₂O", "highest_filled_eV": -11.552}}, "mechanism": "direct: no adduct of the new group was found to lie on the path", "lowest_path_found": [{"point": "the reactants' complex", "molecules": "Si₂H₆ + 4 H₂O", "free_energy_at_25_C_kJ_per_mol": {"ωB97M-V": 20.1, "PBE0-D3(BJ)": 18.6, "r²SCAN-D4": 19.5, "LC-ωPBE-D3(BJ)": 18.7, "CCSD(T)": 21.6, "ωB97M-V in C-PCM": 26.0}, "energy_without_thermal_terms_by_ωB97M-V_kJ_per_mol": -14.5, "centre": "Si2", "centre's_charge": 0.39, "centre's_neighbours": [{"atoms": "Si2–H3", "group": "H, which leaves", "length_ang": 1.487, "bond_order": 0.97, "charge": -0.13}, {"atoms": "Si2–Si1", "group": "SiH₃", "length_ang": 2.348, "bond_order": 1.01, "charge": 0.38, "angle_from_the_leaving_atom": 110}, {"atoms": "Si2–H11", "group": "H", "length_ang": 1.487, "bond_order": 0.96, "charge": -0.13, "angle_from_the_leaving_atom": 108}, {"atoms": "Si2–H12", "group": "H", "length_ang": 1.487, "bond_order": 0.96, "charge": -0.13, "angle_from_the_leaving_atom": 108}], "imaginary_modes_counted_as_real_per_cm": ["12i"]}, {"point": "saddle 1", "what": "Between the two ends of its descents, Si2–O6 forms, Si2–H3 breaks, H14 moves from O4 to O7, H15 moves from O5 to H3, H17 moves from O6 to O4 and H20 moves from O7 to O5.", "unstable_mode_per_cm": "472i", "that_mode_mostly_changes": ["O7–H20", "O5–H20"], "free_energy_at_25_C_kJ_per_mol": {"ωB97M-V": 129.6, "PBE0-D3(BJ)": 119.1, "r²SCAN-D4": 111.9, "LC-ωPBE-D3(BJ)": 127.1, "CCSD(T)": 145.9, "ωB97M-V in C-PCM": 139.1}, "energy_without_thermal_terms_by_ωB97M-V_kJ_per_mol": 89.9, "centre": "Si2", "centre's_charge": 0.62, "centre's_neighbours": [{"atoms": "Si2–H3", "group": "H, which leaves", "length_ang": 1.677, "bond_order": 0.58, "charge": -0.32}, {"atoms": "Si2–Si1", "group": "SiH₃", "length_ang": 2.358, "bond_order": 0.95, "charge": 0.3, "angle_from_the_leaving_atom": 83}, {"atoms": "Si2–O6", "group": "OH", "length_ang": 1.818, "bond_order": 0.44, "charge": -0.94, "hydrogen_bonds_accepted": 1, "angle_from_the_leaving_atom": 173}, {"atoms": "Si2–H11", "group": "H", "length_ang": 1.493, "bond_order": 0.89, "charge": -0.2, "angle_from_the_leaving_atom": 87}, {"atoms": "Si2–H12", "group": "H", "length_ang": 1.493, "bond_order": 0.9, "charge": -0.18, "angle_from_the_leaving_atom": 89}], "other_changing_bonds": [{"atoms": "H3–H15", "length_ang": 1.374, "bond_order": 0.13}, {"atoms": "O4–H14", "length_ang": 1.641, "bond_order": 0.15}, {"atoms": "O5–H15", "length_ang": 1.03, "bond_order": 0.67}, {"atoms": "O5–H20", "length_ang": 1.165, "bond_order": 0.46}, {"atoms": "O7–H20", "length_ang": 1.261, "bond_order": 0.37}]}, {"point": "the products' complex", "molecules": "Si₂H₆O + H₂ + 3 H₂O", "free_energy_at_25_C_kJ_per_mol": {"ωB97M-V": -32.4, "PBE0-D3(BJ)": -27.9, "r²SCAN-D4": -36.7, "LC-ωPBE-D3(BJ)": -30.6, "CCSD(T)": -30.9, "ωB97M-V in C-PCM": -31.8}, "energy_without_thermal_terms_by_ωB97M-V_kJ_per_mol": -51.8, "centre": "Si2", "centre's_charge": 0.86, "centre's_neighbours": [{"atoms": "Si2–H3", "group": "H₂, which leaves", "length_ang": 4.271, "bond_order": 0, "charge": 0.01}, {"atoms": "Si2–Si1", "group": "SiH₃", "length_ang": 2.354, "bond_order": 0.96, "charge": 0.33}, {"atoms": "Si2–O7", "group": "OH", "length_ang": 1.665, "bond_order": 0.75, "charge": -0.91, "hydrogen_bonds_accepted": 1}, {"atoms": "Si2–H11", "group": "H", "length_ang": 1.484, "bond_order": 0.93, "charge": -0.15}, {"atoms": "Si2–H12", "group": "H", "length_ang": 1.488, "bond_order": 0.91, "charge": -0.17}]}], "barrier": {"at_25_C_kJ_per_mol": {"ωB97M-V": 129.6, "PBE0-D3(BJ)": 119.1, "r²SCAN-D4": 111.9, "LC-ωPBE-D3(BJ)": 127.1, "CCSD(T)": 145.9, "ωB97M-V in C-PCM": 139.1}, "range_over_the_methods_kJ_per_mol": 34.0, "that_range_as_percent_of_ωB97M-V's_barrier": 26, "by_ωB97M-V_it_runs": "from the separate reactants to saddle 1", "its_parts_by_ωB97M-V_kJ_per_mol": {"energy_in_a_vacuum": 130.9, "the_continuum": -41.0, "zero_point_energy": -3.8, "thermal_enthalpy": -4.4, "minus_T_times_entropy": 47.8}, "the_same_rise_by_the_structures'_B3LYP-D4_kJ_per_mol": 144.1, "the_same_rise_in_repeats_kJ_per_mol": {"ωB97M-V/def2-QZVPPD": 132.3, "ωB97M-V by Psi4": 129.4}}, "rates": [{"celsius": 25, "barrier_by_ωB97M-V_kJ_per_mol": 129.6, "log10_of_the_rate_per_second_in_pure_water": {"ωB97M-V": -9.9, "PBE0-D3(BJ)": -8.1, "r²SCAN-D4": -6.8, "LC-ωPBE-D3(BJ)": -9.5, "CCSD(T)": -12.8, "ωB97M-V in C-PCM": -11.6}}, {"celsius": 80, "barrier_by_ωB97M-V_kJ_per_mol": 138.8, "log10_of_the_rate_per_second_in_pure_water": {"ωB97M-V": -7.7, "PBE0-D3(BJ)": -6.1, "r²SCAN-D4": -5.0, "LC-ωPBE-D3(BJ)": -7.3, "CCSD(T)": -10.1, "ωB97M-V in C-PCM": -9.1}}, {"celsius": 160, "barrier_by_ωB97M-V_kJ_per_mol": 152.4, "log10_of_the_rate_per_second_in_pure_water": {"ωB97M-V": -5.4, "PBE0-D3(BJ)": -4.2, "r²SCAN-D4": -3.3, "LC-ωPBE-D3(BJ)": -5.1, "CCSD(T)": -7.4, "ωB97M-V in C-PCM": -6.6}}], "another_path": {"mechanism": "associative: the centre takes a new group, and the bond breaks afterwards", "points": ["the reactants' complex", {"point": "saddle 2", "what": "Between the two ends of its descents, Si2–O7 forms, H17 moves from O6 to O4 and H20 moves from O7 to O6.", "unstable_mode_per_cm": "178i", "that_mode_mostly_changes": ["O6–H17", "O4–H17"], "free_energy_at_25_C_kJ_per_mol": {"ωB97M-V": 123.2, "PBE0-D3(BJ)": 113.3, "r²SCAN-D4": 105.9, "LC-ωPBE-D3(BJ)": 121.8, "CCSD(T)": 137.7, "ωB97M-V in C-PCM": 129.6}, "energy_without_thermal_terms_by_ωB97M-V_kJ_per_mol": 79.9, "centre": "Si2", "centre's_charge": 0.52, "centre's_neighbours": [{"atoms": "Si2–H3", "group": "H, which leaves", "length_ang": 1.496, "bond_order": 0.91, "charge": -0.18}, {"atoms": "Si2–Si1", "group": "SiH₃", "length_ang": 2.352, "bond_order": 0.97, "charge": 0.32, "angle_from_the_leaving_atom": 121}, {"atoms": "Si2–O7", "group": "OH", "length_ang": 1.968, "bond_order": 0.32, "charge": -0.86, "hydrogen_bonds_accepted": 2, "angle_from_the_leaving_atom": 88}, {"atoms": "Si2–H11", "group": "H", "length_ang": 1.496, "bond_order": 0.91, "charge": -0.18, "angle_from_the_leaving_atom": 118}, {"atoms": "Si2–H12", "group": "H", "length_ang": 1.574, "bond_order": 0.77, "charge": -0.29, "angle_from_the_leaving_atom": 93}], "other_changing_bonds": [{"atoms": "O4–H17", "length_ang": 1.11, "bond_order": 0.53}, {"atoms": "O6–H17", "length_ang": 1.342, "bond_order": 0.31}, {"atoms": "O6–H20", "length_ang": 1.031, "bond_order": 0.65}, {"atoms": "O7–H20", "length_ang": 1.543, "bond_order": 0.2}]}, {"point": "intermediate 1", "what": "an adduct", "molecules": "Si₂H₇O⁻ + H₃O⁺ + 2 H₂O", "free_energy_at_25_C_kJ_per_mol": {"ωB97M-V": 122.9, "PBE0-D3(BJ)": 112.4, "r²SCAN-D4": 105.9, "LC-ωPBE-D3(BJ)": 120.8, "CCSD(T)": 138.3, "ωB97M-V in C-PCM": 130.8}, "energy_without_thermal_terms_by_ωB97M-V_kJ_per_mol": 79.3, "centre": "Si2", "centre's_charge": 0.53, "centre's_neighbours": [{"atoms": "Si2–H3", "group": "H, which leaves", "length_ang": 1.496, "bond_order": 0.91, "charge": -0.18}, {"atoms": "Si2–Si1", "group": "SiH₃", "length_ang": 2.352, "bond_order": 0.97, "charge": 0.32, "angle_from_the_leaving_atom": 121}, {"atoms": "Si2–O5", "group": "OH", "length_ang": 1.964, "bond_order": 0.32, "charge": -0.87, "hydrogen_bonds_accepted": 2, "angle_from_the_leaving_atom": 88}, {"atoms": "Si2–H11", "group": "H", "length_ang": 1.497, "bond_order": 0.91, "charge": -0.18, "angle_from_the_leaving_atom": 118}, {"atoms": "Si2–H12", "group": "H", "length_ang": 1.576, "bond_order": 0.77, "charge": -0.29, "angle_from_the_leaving_atom": 93}]}, {"point": "saddle 3", "what": "Between the two ends of its descents, Si2–H3 breaks and H16 moves from O5 to H3.", "unstable_mode_per_cm": "849i", "that_mode_mostly_changes": ["H3–H16", "O5–H16", "Si2–H3"], "free_energy_at_25_C_kJ_per_mol": {"ωB97M-V": 135.1, "PBE0-D3(BJ)": 121.0, "r²SCAN-D4": 112.0, "LC-ωPBE-D3(BJ)": 135.4, "CCSD(T)": 145.5, "ωB97M-V in C-PCM": 141.4}, "energy_without_thermal_terms_by_ωB97M-V_kJ_per_mol": 101.4, "centre": "Si2", "centre's_charge": 0.74, "centre's_neighbours": [{"atoms": "Si2–H3", "group": "H, which leaves", "length_ang": 1.755, "bond_order": 0.39, "charge": -0.32}, {"atoms": "Si2–Si1", "group": "SiH₃", "length_ang": 2.353, "bond_order": 0.95, "charge": 0.33, "angle_from_the_leaving_atom": 83}, {"atoms": "Si2–O7", "group": "OH", "length_ang": 1.722, "bond_order": 0.64, "charge": -0.88, "hydrogen_bonds_accepted": 1, "angle_from_the_leaving_atom": 83}, {"atoms": "Si2–H11", "group": "H", "length_ang": 1.496, "bond_order": 0.88, "charge": -0.19, "angle_from_the_leaving_atom": 85}, {"atoms": "Si2–H12", "group": "H", "length_ang": 1.539, "bond_order": 0.78, "charge": -0.27, "angle_from_the_leaving_atom": 175}], "other_changing_bonds": [{"atoms": "H3–H16", "length_ang": 1.105, "bond_order": 0.3}, {"atoms": "O5–H16", "length_ang": 1.136, "bond_order": 0.51}]}, "the products' complex"], "barrier_at_25_C_kJ_per_mol": {"ωB97M-V": 135.1, "PBE0-D3(BJ)": 121.0, "r²SCAN-D4": 112.0, "LC-ωPBE-D3(BJ)": 135.4, "CCSD(T)": 145.5, "ωB97M-V in C-PCM": 141.4}}, "net_reaction": {"about": "That bond's reaction with the neutral reagent, between separate molecules in the continuum with no explicit water, each at 1 mol/L but for water, which is pure. Against eight measured equilibria, ωB97M-V's net reactions are 28 kJ/mol (109%) too favourable for the four in which HF replaces a borate's OH, and 6 (47%) off on average for the rest.", "smiles": "O + [SiH3][SiH3] >> O[SiH2][SiH3] + [H][H]", "free_energy_at_25_C_kJ_per_mol": {"ωB97M-V": -48.6, "PBE0-D3(BJ)": -41.0, "r²SCAN-D4": -51.8, "LC-ωPBE-D3(BJ)": -44.6, "CCSD(T)": -47.4, "ωB97M-V in C-PCM": -56.1}, "energy_without_thermal_terms_by_ωB97M-V_kJ_per_mol": -36.1}, "starts_in_the_search": 9466, "series": ["Si–H, with H or SiH₃ on the centre, in which what changes is the number of SiH₃ groups on the centre", "Si(SiH₃)–H, with H or OH on the centre, in which what changes is the number of OH groups on the centre", "Si(SiH₃)–H, with H or F on the centre, in which what changes is the number of F groups on the centre", "SiH₂(SiH₃)–H with each etchant"], "structures_ang": {"the separate cluster": ["Si 0.959 0.636 -0.232", "Si -0.959 -0.636 0.233", "H 0.786 1.385 -1.506", "H 1.211 1.614 0.860", "H 2.148 -0.247 -0.360", "H -1.225 -1.594 -0.873", "H -0.777 -1.407 1.492", "H -2.143 0.249 0.387"], "the reactants' complex": ["Si -1.923 -0.709 -0.487", "Si -0.880 -1.201 -2.532", "H -1.809 -0.934 -3.663", "O 2.144 -0.743 0.341", "O 0.890 -0.261 2.743", "O -0.132 2.098 1.756", "O 1.286 1.708 -0.558", "H -1.064 -1.116 0.652", "H -2.200 0.748 -0.380", "H -3.214 -1.441 -0.389", "H -0.480 -2.632 -2.578", "H 0.335 -0.364 -2.714", "H 1.599 0.791 -0.354", "H 1.713 -0.667 1.229", "H 0.487 0.605 2.482", "H 1.507 -0.049 3.459", "H 0.299 2.022 0.868", "H -1.083 2.033 1.580", "H 0.789 1.629 -1.386", "H 1.737 -1.518 -0.073"], "saddle 1": ["Si -1.409 1.385 0.404", "Si 0.746 0.815 1.173", "H -0.114 -0.236 2.158", "O 1.080 0.218 -2.160", "O -0.578 -2.290 1.004", "O 1.684 1.793 -0.039", "O -0.154 -1.988 -1.366", "H -2.246 1.839 1.555", "H -2.106 0.193 -0.162", "H -1.502 2.455 -0.637", "H 1.533 -0.372 0.727", "H 1.204 1.536 2.398", "H 0.533 0.713 -2.790", "H 0.302 -1.125 -1.629", "H -0.377 -1.435 1.540", "H 0.022 -2.977 1.344", "H 1.330 0.876 -1.452", "H 1.417 2.722 -0.113", "H -1.008 -1.997 -1.828", "H -0.360 -2.126 -0.129"], "the products' complex": ["Si 0.144 1.751 1.105", "Si -1.233 -0.087 1.622", "H 2.702 -1.710 1.975", "O 0.873 0.157 -2.542", "O 0.978 -1.879 -0.714", "O -1.850 0.184 -2.122", "O -1.359 -1.116 0.319", "H 0.260 2.659 2.279", "H 1.508 1.297 0.725", "H -0.424 2.522 -0.033", "H -2.615 0.362 1.923", "H -0.702 -0.807 2.812", "H -0.103 0.281 -2.441", "H 1.268 0.981 -2.219", "H 1.678 -1.730 -0.059", "H 2.352 -1.033 1.968", "H -2.239 1.053 -1.938", "H -1.817 -0.269 -1.250", "H -0.493 -1.474 -0.038", "H 1.071 -1.142 -1.370"], "saddle 2": ["Si -1.288 0.649 1.654", "Si -2.264 -0.189 -0.314", "H -2.530 -1.653 -0.479", "O 2.805 0.244 0.225", "O 1.314 -1.792 0.315", "O 1.163 1.467 -1.110", "O -0.485 -0.499 -1.096", "H -1.756 -0.170 2.813", "H -1.804 2.029 1.901", "H 0.197 0.728 1.767", "H -2.558 0.717 -1.468", "H -3.666 0.073 0.352", "H 2.275 -0.651 0.326", "H 2.880 0.642 1.110", "H 1.652 -2.551 -0.185", "H 0.575 -1.390 -0.250", "H 2.119 0.870 -0.383", "H 1.475 1.648 -2.011", "H -0.560 -0.889 -1.981", "H 0.458 0.718 -1.185"], "intermediate 1": ["Si 0.819 1.372 1.308", "Si 1.853 1.010 -0.773", "H 1.445 1.799 -1.978", "O -2.355 -1.478 0.640", "O 0.495 -0.319 -1.267", "O -0.035 -2.315 0.316", "O -2.036 0.251 -1.115", "H -0.419 0.619 1.664", "H 1.808 1.092 2.393", "H 0.480 2.821 1.433", "H 2.886 -0.059 -0.941", "H 2.924 2.082 -0.340", "H -1.370 -1.891 0.601", "H -2.474 -1.080 1.520", "H 0.674 -0.674 -2.153", "H -1.031 0.113 -1.228", "H 0.528 -2.269 1.104", "H -2.152 1.165 -0.810", "H -2.310 -0.682 -0.075", "H 0.270 -1.559 -0.297"], "saddle 3": ["Si 1.776 -0.768 1.285", "Si 1.830 1.017 -0.248", "H 0.794 -0.039 -1.192", "O -1.634 -2.620 0.463", "O -1.345 -0.693 -1.309", "O -2.130 1.595 -0.372", "O 0.517 2.113 -0.450", "H 2.742 -0.684 2.423", "H 2.015 -2.068 0.593", "H 0.416 -0.868 1.897", "H 2.826 0.806 -1.344", "H 2.634 2.043 0.570", "H -1.287 -2.333 1.324", "H -1.810 0.141 -0.965", "H -1.475 -1.420 -0.620", "H -0.252 -0.387 -1.264", "H -1.178 1.883 -0.391", "H -2.588 2.169 -1.006", "H 0.711 2.965 -0.025", "H -2.561 -2.854 0.632"]}, "run_times": ["search by a learned potential (OrbMol-v2) plus a model of solvation, 2 runs (12 to 20 atoms): 287 to 1,159 s each on 16 vCPUs (AMD EPYC).", "convergence of saddles, with the descents to their ends, by B3LYP-D4 in C-PCM water, in PySCF, 3 runs (20 atoms): 440 to 663 s each on 4 vCPUs (AMD EPYC, Intel Xeon).", "relaxation of the lowest candidates by B3LYP-D4 in C-PCM water, in PySCF, 8 runs (2 to 20 atoms): 12 to 327 s each on 4 vCPUs (AMD EPYC, Intel Xeon).", "vibrations by B3LYP-D4 in C-PCM water, in PySCF, 6 runs (20 atoms): 202 to 260 s each on 16 vCPUs (AMD EPYC).", "search by a learned potential (OrbMol-v2) plus a model of solvation, 4 runs (2 to 9 atoms): 10 to 26 s each on 4 vCPUs (AMD EPYC).", "vibrations by B3LYP-D4 in C-PCM water, in PySCF, 5 runs (2 to 12 atoms): 4 to 235 s each on 4 vCPUs (AMD EPYC, Intel Xeon).", "def2-TZVPD single points in PySCF, in four functionals in SMD water, and in ωB97M-V also in C-PCM and a vacuum, 11 runs (2 to 20 atoms): 5 to 311 s each on 4 vCPUs (AMD EPYC).", "ωB97M-V/def2-QZVPPD single point in SMD water, in PySCF, 6 runs (20 atoms): 111 to 165 s each on 8 vCPUs (AMD EPYC, Intel Xeon).", "ωB97M-V/def2-QZVPPD single point in SMD water, in PySCF, 2 runs (8 to 12 atoms): 20 to 51 s each on 4 vCPUs (AMD EPYC, Intel Xeon)."]}